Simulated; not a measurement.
{"formula": "BaBAsO5", "space_group": "P3_121", "property": "piezoelectric response", "method": {"name": "r²SCAN, from the Berry phases and stresses of strained cells, the Born charges and the vibrations at Γ, at 0 K", "program": "dft", "known_error": "In our tests of r²SCAN on three crystals like wurtzite, d₃₃ was 2 to 20% from the measured one, and a soft crystal's coefficients, or those whose electrons' and atoms' parts largely cancel, can be much further off."}, "notes": ["The coefficients are the independent ones of one domain, in Voigt's notation, with x along a and y in the plane of a and b. e is for a held strain, and d for a free crystal.", "The remaining notes are on the crystal's structure and ground state.", "The gap in r²SCAN is typically 20 to 30% too narrow, by our tests."], "values": {"largest_longitudinal_e_C_per_m2": 0.15, "largest_longitudinal_d_pC_per_N": 1.8, "largest_shear_d_pC_per_N": 4.3, "size_of_hydrostatic_d_pC_per_N": 0.0, "largest_longitudinal_g_mV_m_per_N": 23.5, "largest_thickness_coupling_k2_percent": 0.2, "largest_shear_thickness_coupling_k2_percent": 0.9, "largest_clamped_film_e31f_C_per_m2": 0.27, "largest_harvesting_figure_GPa": 0.9, "e_C_per_m2": {"e11": 0.15, "e14": -0.11}, "d_pC_per_N": {"d11": 1.8, "d14": -3.1}, "elastic_constants_GPa": {"C11": 136, "C12": 56.7, "C13": 38.6, "C33": 229, "C44": 35.7, "C14": -0.7}}, "structure": {"cell": {"a": 7.32, "c": 7.122}, "sites": [["Ba", "3a", 0.3905, 0, "1/3"], ["B", "3a", 0.9037, 0, "1/3"], ["As", "3b", 0.3951, 0, "5/6"], ["O", "3b", 0.9715, 0, "5/6"], ["O", "6c", 0.1438, 0.3225, 0.023], ["O", "6c", 0.1508, 0.5845, 0.3151]], "relaxed_in": "r²SCAN", "starting_structure": "a measured one from the Crystallography Open Database"}, "ground_state": {"method": "r²SCAN", "program": "dft", "energy_above_hull_meV_per_atom": 0, "magnetic_order": "none"}, "notes_on_the_results": {"notes": ["The longitudinal e is largest in size along a, at +0.15 C/m². Of that, −0.09 comes from the electrons with the atoms held, and +0.24 from the atoms' shifts, to which the vibration at 83 cm⁻¹ (86% Ba, by kinetic energy) gives +0.13.", "A plate's most nearly longitudinal thickness vibration has a coupling k² of up to 0.2%, with the plate's normal along a. Along it, the static permittivity with the cell held is 8.7, and the stiffness against stretching is 136 GPa. A shear thickness vibration's k² is up to 0.9%, with the normal along (x, y, z) = (0.00, −0.94, 0.34).", "In a film that its substrate holds in the plane, the transverse coefficient e₃₁,f, which is the charge on its faces for a stretch in the plane, is up to 0.27 C/m² in size, with the film's normal along a. The harvesting figure e₃₁,f²/ε is up to 0.9 GPa, with the normal along a, where the film's relative permittivity is 8.7.", "In size, the largest longitudinal d is 1.8 pC/N, along a. The largest voltage coefficient g of a plate with electrodes on its faces, which is d over the free crystal's permittivity, both along its normal, is 23.5 mV m/N, along a. The largest shear coefficient of any cut is 4.3 pC/N in size, with the field along (x, y, z) = (0.00, −0.94, 0.35), and the shear in a plane that contains the field. The crystal isn't polar, so an equal pressure on all sides gives no polarisation.", "The remaining notes are on the crystal's structure and ground state.", "The crystal's relaxation began in space group P3_1 with 24 atoms in the primitive cell, and ended within 0.03 Å of the higher symmetry of space group P3_121."]}, "run_times": {"this_property": ["r²SCAN DFPT Γ-point phonons, permittivity and Born charges with their ground state (24 atoms, 4×4×4 k-mesh): 26 min on 16 vCPUs (Intel Xeon).", "r²SCAN single point with Berry-phase polarisation (24 atoms, 4×4×4 k-mesh): 32 s on 4 vCPUs (AMD EPYC).", "r²SCAN single point with Berry-phase polarisation, 4 runs (24 atoms, 4×4×4 k-mesh): 27 to 89 s each on 16 vCPUs, summing to 3.2 min.", "Together these used 7.8 vCPU-hours."]}}